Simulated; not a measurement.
{"formula": "SiO2", "space_group": "C2/c", "property": "relaxed structure and formation energy", "method": {"name": "r²SCAN", "program": "dft", "known_error": "On oxides and halides in our tests, it missed measured formation enthalpies by 0.07 eV per atom and volumes by 1% on average. Its competing phases and elements may have used any of our builds. Put on one zero, their energies agreed within 0.13 meV per atom in nine of ten, but about one magnetic run in fifty ended in another state."}, "notes": ["The hull is built from a list of measured and predicted phases of these elements, in the same method. Most of those were relaxed by a learned potential and then loosely by DFT, which in a few left the potential's cell as it was.", "A label such as O1 counts that element's sites, in the structure's order.", "A crystal with this formula and space group has been made, but this one began from another, predicted structure, and needn't have the same arrangement of atoms.", "The formation energy is relative to diamond Si and O₂ molecules.", "The gap in r²SCAN is typically 20 to 30% too narrow, by our tests."], "caution": "Some of these results are doubtful; see the notes after them.", "structure": {"cell": {"a": 10.801, "b": 8.565, "c": 5.103, "beta": 114.14}, "sites": [["Si", "8f", 0.1574, 0.1004, 0.866], ["O", "4c", 0.25, 0.25, 0], ["O", "4e", 0, 0.8485, 0.25], ["O", "8f", 0.19, 0.0354, 0.6045]], "relaxed_in": "r²SCAN", "before_relaxation": {"source": "a calculated one from the Open Quantum Materials Database", "space_group": "C2/c", "cell": {"a": 11.025, "b": 7.847, "c": 4.877, "beta": 111.71}, "sites": [["Si", "8f", 0.1449, 0.1108, 0.8226], ["O", "4c", 0.25, 0.25, 0], ["O", "4e", 0, 0.8095, 0.25], ["O", "8f", 0.1642, 0.0635, 0.5169]]}}, "values": {"formation_energy_eV_per_atom": -3.002, "energy_above_hull_meV_per_atom": 19, "cohesive_energy_eV_per_atom": 6.45, "band_gap_eV": 6.43, "gap_is_direct": false, "least_direct_gap_eV": 6.48, "density_g_per_cm3": 1.85, "volume_Å3_per_atom": 17.95, "magnetic_order": "none", "dimensions_of_bonding": 3, "is_polar": false, "nearest_neighbours_Å": {"Si–O": 1.6}, "neighbours": {"Si": "4 O (1 at 1.60, 2 at 1.61 and 1 at 1.62 Å) [SiO₄ tetrahedron]", "O1": "2 Si at 1.60 Å (180° apart)", "O2": "2 Si at 1.62 Å (149° apart)", "O3": "2 Si at 1.61 Å (145° apart)"}, "shortest_distances_of_other_pairs_Å": {"Si–Si": 3.08}, "lowest_mixture_of_other_formulas": [{"formula": "Si6O13", "space_group": "C2/m", "share_of_atoms": 0.745, "formation_energy_eV_per_atom": -2.693, "structure_is_from": "the Materials Project"}, {"formula": "Si5O8", "space_group": "P1", "share_of_atoms": 0.255, "formation_energy_eV_per_atom": -2.453, "structure_is_from": "the Materials Project"}], "energy_above_that_mixture_meV_per_atom": -370}, "measured": ["Measured on SiO2 (amorphous, fused silica): band gap 9.0 eV (298 K).", "Measured on SiO2 (amorphous): band gap 9.3 eV (photoconductivity).", "Measured on SiO2 (phase not stated): band gap 9.0 eV (300 K).", "Measured on SiO2 (phase not stated): cohesive energy 6.41 eV per atom.", "Measured on SiO2 (phase not stated): cohesive energy 6.43 eV per atom (heats of formation).", "Measured on SiO2 (quartz, P3121): cohesive energy 446 kcal/mol (298 K).", "Measured on SiO2 (amorphous, fused quartz): density 2200 kg/m³ (298 K).", "Measured on SiO2 (phase not stated): density 2.66 g/cm³ (specific gravity).", "Measured on SiO2 (phase not stated): density 2.65 g/cm³ (crystalline).", "Measured on SiO2 (α-quartz, P3121): formation enthalpy -217 kcal/mol (298 K).", "Measured on SiO2 (alpha, P3121): formation enthalpy -910.94 kJ/mol, or -3.1471 eV/atom (298 K).", "Measured on SiO2 (crII): formation enthalpy -910.7 kJ/mol (298.15 K, crystalline, low-temperature phase).", "Measured on SiO2 (P42/mnm): optical gap 8.75 eV (single crystal, 290 K, optical absorption threshold).", "Measured: volume 17.22 Å³/atom (diffraction)."], "notes_on_the_results": {"notes": ["DFT reaches this structure both by itself and after a learned potential has taken the relaxation's first steps. No distortion of lower symmetry was looked for, except any that an order of spins or orbitals brings, so the crystal may be unstable against one.", "The crystal's relaxation moved far from the starting structure.", "Through its 4 O, Si shares corners with 4 Si (Si–O–Si 145 to 180°).", "The crystal lies 19 meV per atom above another structure of this formula, a measured one (COD 9005017) in space group P3_221. That structure has a formation energy of −3.021 eV per atom and 12.6 Å³ per atom, and is listed with 9 atoms in its primitive cell. On its own mesh of k-points, that structure's gap is 6.6 eV in r²SCAN.", "No moments survive from a start with parallel spins.", "The band gap is indirect, from the zone-boundary point k = (0.5, 0.5, −0.5) to Γ. The least direct gap lies at Γ. Here k is in the reciprocal axes of the conventional cell."]}, "run_times": {"relaxation_and_ground_state": ["The learned potential PET-MAD, first guess at the structure, which DFT may not use (12 atoms): 14 s on 4 vCPUs (AMD EPYC).", "r²SCAN single point, 3 runs (12 atoms): from 14 s (45 k-points, spin-polarised) to 18 s (180 k-points) on 4 vCPUs (Intel Xeon), summing to 46 s.", "r²SCAN relaxation, 3 runs (12 atoms): from 9 s (32 k-points, 2 steps) to 22 s (45 k-points, 8 steps) on 4 vCPUs (Intel Xeon), summing to 47 s.", "r²SCAN single point with band energies (12 atoms, 45 k-points, bands at 78 k-points): 8 s on 16 vCPUs (Intel Xeon).", "r²SCAN single point with band energies (12 atoms, 45 k-points, bands at 19 k-points): 12 s on 4 vCPUs (Intel Xeon).", "Together these used 10 vCPU-minutes."]}}